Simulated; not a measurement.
{"formula": "Zr3BrCl7", "space_group": "P3m1", "property": "Bader charges", "method": {"name": "r²SCAN+rVV10, with Bader's analysis of the density", "program": "our DFT code", "known_error": "In our tests on over 100 crystals, our DFT code's and VASP's mean charges of an element differed by 0.01 e in the median, and by about 0.3 e at most, in perchlorates, where our DFT code's match a calculation with all the electrons."}, "notes": ["A Bader charge is not an oxidation state: in a salt it's usually smaller, and in an alloy it also counts how the atoms share the space.", "Our own script averages the atoms' charges, and gives any maximum of the density on a bond between two like atoms of a non-metal or metalloid to those atoms.", "The remaining notes are on the crystal's structure and ground state.", "Without a U, the gap in r²SCAN+rVV10 of a compound with moments on an open d shell can be several times too narrow.", "r²SCAN+rVV10 can choose the wrong magnetic order, or give one to a crystal that really has none."], "structure": {"cell": {"a": 7.072, "c": 6.403}, "sites": [["Zr", "3d", 0.1464, 0.8536, 0], ["Br", "1a", 0, 0, 0.3191], ["Cl", "1b", "1/3", "2/3", 0.7734], ["Cl", "3d", 0.5003, 0.4997, 0.217], ["Cl", "3d", 0.8298, 0.1702, 0.7526]], "relaxed_in": "r²SCAN+rVV10", "starting_structure": "a calculated one from the Alexandria database"}, "values": {"mean_charges_e": {"Zr": 1.81, "Br": -0.62, "Cl": -0.69}, "mean_basin_volumes_Å3": {"Zr": 14.1, "Br": 30.3, "Cl": 29.1}}, "ground_state": {"method": "r²SCAN+rVV10", "program": "our DFT code", "energy_above_hull_meV_per_atom": 0, "magnetic_order": "antiferromagnetic"}, "run_times": {"this_property": ["Our DFT code, r²SCAN+rVV10 single point with Bader charges (22 atoms, 108 k-points, spin-polarised): 93 s on 16 vCPUs (Intel Xeon)."]}}